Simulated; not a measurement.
{"formula": "LaY5Al4", "space_group": "P4/mmm", "property": "orbital make-up of the electronic states", "method": {"name": "r²SCAN, with Löwdin's projections of the states", "program": "our DFT code", "known_error": "In our tests on 61 crystals, our DFT code and VASP agreed within 0.05 eV on a centre and 1 point on a share nine times in ten, but another choice of orbitals often changes a share by 10 to 60% of itself, and typically moves a centre by 0.1 eV, or by 0.3 for an early metal's d and 0.7 for a metal's p."}, "notes": ["Our DFT code projects the states on free atoms' orbitals, made orthogonal by Löwdin's method, and our own script averages over energy, so counts and shares are approximate.", "A shell's centre is the mean energy of the middle 80% of its filled states, over all its element's atoms, and its marks are the means around their 10% and 90% points. Its count includes its share of the bonds, so a formally empty shell has one too.", "Energies are from the Fermi level, and states are counted down to −12 eV, or −17 for La 5d, Y 4d and Al 3p. A shell may have gaps between its marks, so its centre is a mean and needn't be a level. Weight in a distant band can pull a mark far out, and the centre too.", "Densities of states are of both spins, and are converged to about 5%, except beside narrow peaks and in dips. Those at the Fermi level are averaged over about 0.1 eV, so beside a steep edge they take in its tail.", "The rest of the states lies in shells that aren't named, such as most elements' outer s, or in no orbital, as between the atoms. Most metals' empty p shells aren't projected on, so their neighbours' counts and shares take in part of that weight.", "The d shells of La and Y are wide enough to take in part of the neighbours' states, so their weight in the filled states and at the Fermi level can be too high.", "The f shell of La is empty in the free atom, so its count is mixed in from other states, and its weight in the filled states and at the Fermi level depends much on the projection."], "values": {"filled_shells": {"La 5d": {"electrons_per_atom": 2.5, "centre_eV": -0.94, "lower_mark_eV": -1.9, "upper_mark_eV": -0.2}, "La 4f": {"electrons_per_atom": 0.1, "centre_eV": -0.51, "lower_mark_eV": -1.4, "upper_mark_eV": -0.1}, "Y 4d": {"electrons_per_atom": 2.1, "centre_eV": -1.87, "lower_mark_eV": -5.0, "upper_mark_eV": -0.4}, "Al 3p": {"electrons_per_atom": 2.2, "centre_eV": -2.2, "lower_mark_eV": -4.8, "upper_mark_eV": -0.8}}, "states_at_the_fermi_level_per_eV_per_atom": 0.52, "mean_states_per_eV_per_atom_in_ranges_from_the_fermi_level": {"−1.5 to 0 eV": 0.73, "−0.3 to 0 eV": 0.47, "0 to 0.3 eV": 0.68, "0 to 1.5 eV": 1.1}, "shares_at_the_fermi_level_percent": {"Y 4d": 51, "La 5d": 24, "Al 3p": 12, "La 4f": 3, "the rest": 10}, "states_at_the_fermi_level_per_eV_per_atom_of_its_element": {"La 5d": 1.25, "La 4f": 0.15, "Y 4d": 0.54, "Al 3p": 0.15}}, "structure": {"cell": {"a": 3.59, "c": 20.114}, "sites": [["La", "1a", 0, 0, 0], ["Y", "1d", 0.5, 0.5, 0.5], ["Y", "2h", 0.5, 0.5, 0.1387], ["Y", "2h", 0.5, 0.5, 0.3199], ["Al", "2g", 0, 0, 0.228], ["Al", "2g", 0, 0, 0.4098]], "relaxed_in": "r²SCAN", "starting_structure": "a calculated one from the Alexandria database"}, "ground_state": {"method": "r²SCAN", "program": "our DFT code", "energy_above_hull_meV_per_atom": 48, "magnetic_order": "none"}, "notes_on_the_results": {"notes": ["Within 1.5 eV of the Fermi level the density of states, per eV and atom and averaged over about 0.1 eV, is highest (1.57) at +1.30 eV. Within 1.5 eV of the Fermi level it is lowest (0.47) at −0.15 eV."]}, "run_times": {"this_property": ["Our DFT code, r²SCAN single point with density of states (10 atoms, 300 k-points, 1,296-point k-mesh for the density of states): 22 s on 16 vCPUs (AMD EPYC)."]}}